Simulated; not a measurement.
{"formula": "Rb2NaNbOF5", "space_group": "I4mm", "property": "magnetic ground state among collinear orders", "method": {"name": "r²SCAN", "program": "dft", "known_error": "On insulators without a U in our tests, it told rightly whether a magnet has a net moment or is an antiferromagnet in 124 of 135, missed measured ordered moments by 0.4 μB on average, and gave an order to 9 of 22 that really have none. Its competing phases and elements may have used any of our builds. Put on one zero, their energies agreed within 0.13 meV per atom in nine of ten, but about one magnetic run in fifty ended in another state."}, "notes": ["The moments are spins alone, and a site's is that within a sphere whose radius is about 0.4 of its atom's shortest bond. That holds only a third to three quarters of a 4d or 5d ion's spin."], "caution": "Some of these results are doubtful; see the notes after them.", "values": {"magnetic_order": "antiferromagnetic", "kind_of_order_is_decided_in_this_method": false, "net_moment_μB_per_formula_unit": 0.0, "site_moments_μB": {"Nb": [0.38, -0.38], "O": [0.05, -0.05]}, "list_of_orders": [{"order": "the ground state's order (spins opposed in half of the Nb–Nb pairs at 6.09 Å and all at 6.14 Å)", "energy_meV_per_magnetic_atom": -0.4}, {"order": "spins opposed in half of the Nb–Nb pairs at 6.09 Å and half at 6.14 Å", "energy_meV_per_magnetic_atom": -0.2}, {"order": "spins opposed in all of the Nb–Nb pairs at 6.09 Å and none at 6.14 Å", "energy_meV_per_magnetic_atom": 0.0}, {"order": "parallel spins", "energy_meV_per_magnetic_atom": 0}]}, "structure": {"cell": {"a": 6.135, "c": 8.543}, "sites": [["Rb", "4b", 0, 0.5, 0], ["Na", "2a", 0, 0, 0.2457], ["Nb", "2a", 0, 0, 0.765], ["O", "2a", 0, 0, 0.9728], ["F", "2a", 0, 0, 0.5152], ["F", "8c", 0.2377, 0.2377, 0.7389]], "relaxed_in": "r²SCAN", "starting_structure": "a calculated one from the Open Quantum Materials Database"}, "ground_state": {"method": "r²SCAN", "program": "dft", "energy_above_hull_meV_per_atom": 5}, "notes_on_the_results": {"notes": ["By their coarse meshes of k-points, the list's energies can be several meV off.", "The lowest orders that were compared lie within 1 meV per magnetic atom of each other, so in this method the crystal would order only below about 10 K, if at all, unless other pairs of spins couple more strongly.", "The magnetic order is undecided, since the lowest states are too close to rank with confidence. One of them has a net moment of 1.0 μB per formula unit, and the values are for another. Spins are opposed in half of the Nb–Nb pairs at 6.09 Å and in all at 6.14 Å. The spins form alternating (110) layers, 4.3 Å apart. With its spins parallel, the net moment is 1.00 μB per formula unit, which counts the spin outside the spheres too.", "This is the lowest state found from five collinear starts. The list's distances and energies, per Nb, are from rougher runs with fewer k-points, on the structure relaxed from parallel spins. With the full k-points, and relaxed only where that promised a gain, this state lies 0.4 meV per Nb below parallel spins. Relaxing this order promised next to no gain, so its structure is the one to which the parallel start relaxed. The gap depends on the order: in r²SCAN and on the same k-points, another state, with a net moment of 1.0 μB per formula unit, has a gap that is 0.06 eV narrower. The list leaves out the state without moments, which lies at +542.", "Without a U, the gap in r²SCAN of a compound with moments on an open d shell can be several times too narrow."]}}